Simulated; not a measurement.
{"formula": "Y3RhIr2ZnIn2", "space_group": "Amm2", "property": "relaxed structure and formation energy", "method": {"name": "r²SCAN", "program": "our DFT code", "known_error": "On alloys and other crystals with few anions or none in our tests, it missed measured formation enthalpies by 0.05 eV per atom and volumes by 1.5% on average. Its competing phases and elements may have used any of our builds. Put on one zero, their energies agreed within 0.13 meV per atom in nine of ten, but about one magnetic run in fifty ended in another state."}, "notes": ["A learned potential took the relaxation's first steps, and DFT finished it. No distortion of lower symmetry was looked for, except any that an order of spins or orbitals brings, so the crystal may be unstable against one.", "The values with spin–orbit coupling rest on a further run, with no atom moved. All the others leave it out. In our tests on six compounds, our DFT code and VASP differed by 0.01 eV per atom on average in the coupling's effect on the formation energy.", "The hull is built from a list of measured and predicted phases of these elements, in the same method. Most of those were relaxed by a learned potential and then loosely by DFT, which in a few left the potential's cell as it was.", "In our tests the cohesive energies of 22 transition metals missed by 0.4 eV per atom on average, and a compound carries its elements' errors in proportion.", "The states at the Fermi level are averaged over about 0.1 eV.", "A label such as Y1 counts that element's sites, in the structure's order.", "Our list of phases has no other structure of this formula, so none was compared."], "structure": {"cell": {"a": 3.882, "b": 12.789, "c": 7.395}, "sites": [["Y", "2a", 0, 0, 0], ["Y", "4d", 0, 0.2005, 0.3712], ["Rh", "2a", 0, 0, 0.5623], ["Ir", "4e", 0.5, 0.1654, 0.0792], ["Zn", "2b", 0.5, 0, 0.3196], ["In", "4e", 0.5, 0.1248, 0.7044]], "relaxed_in": "r²SCAN", "before_relaxation": {"source": "a calculated one from the Open Quantum Materials Database", "space_group": "Amm2", "cell": {"a": 3.908, "b": 12.851, "c": 7.458}, "sites": [["Y", "2a", 0, 0, 0], ["Y", "4d", 0, 0.2006, 0.3761], ["Rh", "2a", 0, 0, 0.5694], ["Ir", "4e", 0.5, 0.1644, 0.084], ["Zn", "2b", 0.5, 0, 0.3236], ["In", "4e", 0.5, 0.1262, 0.7093]]}}, "values": {"formation_energy_eV_per_atom": -0.783, "energy_above_hull_meV_per_atom": 19, "cohesive_energy_eV_per_atom": 5.04, "band_gap_eV": 0.0, "states_at_fermi_level_per_eV_per_atom": 0.66, "unenhanced_sommerfeld_coefficient_mJ_per_K2_per_mol_of_atoms": 1.56, "density_g_per_cm3": 9.49, "volume_Å3_per_atom": 20.4, "magnetic_order": "none", "formation_energy_with_spin_orbit_eV_per_atom": -0.772, "band_gap_with_spin_orbit_eV": 0.0, "states_at_fermi_level_with_spin_orbit_per_eV_per_atom": 0.66, "dimensions_of_bonding": 3, "is_polar": true, "nearest_neighbours_Å": {"Rh–Zn": 2.64, "Rh–In": 2.72, "Ir–Zn": 2.76, "Y–Ir": 2.93, "Y–Rh": 2.93}, "neighbours": {"Y1": "4 Ir at 2.93 Å, 2 Zn at 3.06 Å, 1 Rh at 3.24 Å and 4 In at 3.33 Å", "Y2": "1 Rh at 2.93 Å, 4 Ir (2 at 2.94 and 2 at 3.01 Å), 4 In (2 at 3.21 and 2 at 3.28 Å) and 2 Zn at 3.24 Å", "Rh": "2 Zn at 2.64 Å, 4 In at 2.72 Å and 3 Y (2 at 2.93 and 1 at 3.24 Å)", "Ir": "1 Zn at 2.76 Å, 2 In at 2.82 and 2.84 Å and 6 Y (2 at 2.93, 2 at 2.94 and 2 at 3.01 Å)", "Zn": "2 Rh at 2.64 Å, 2 Ir at 2.76 Å, 6 Y (2 at 3.06 and 4 at 3.24 Å) and 2 In at 3.26 Å", "In": "2 Rh at 2.72 Å, 2 Ir at 2.82 and 2.84 Å, 1 In at 3.19 Å, 6 Y (2 at 3.21, 2 at 3.28 and 2 at 3.33 Å) and 1 Zn at 3.26 Å"}, "shortest_distances_of_other_pairs_Å": {"Y–Y": 3.76, "Rh–Rh": 3.88, "Ir–Ir": 3.88, "Zn–Zn": 3.88}, "lowest_mixture_of_other_formulas": [{"formula": "Y3RhIr2In3", "space_group": "P-62m", "share_of_atoms": 0.5, "formation_energy_eV_per_atom": -0.825, "structure_is_from": "OQMD"}, {"formula": "YIrZn", "space_group": "Pnma", "share_of_atoms": 0.333, "formation_energy_eV_per_atom": -0.75, "structure_is_by_analogy": true}, {"formula": "YRhIn", "space_group": "Pnma", "share_of_atoms": 0.167, "formation_energy_eV_per_atom": -0.839, "structure_is_by_analogy": true}], "energy_above_that_mixture_meV_per_atom": 19}, "notes_on_the_results": {"notes": ["The formation energy is relative to hcp Y (ferromagnetic in r²SCAN, unlike the real metal; the moments lower that metal by about 40 meV per Y atom), fcc Rh, fcc Ir, hcp Zn and tetragonal In.", "No lower state came from starting with parallel spins."]}, "run_times": {"relaxation_and_ground_state": ["The learned potential PET-MAD, first guess at the structure, which DFT may not use (9 atoms): 14 s on 4 vCPUs (AMD EPYC).", "Our DFT code, r²SCAN single point, 5 runs (9 atoms): from 16 s (54 k-points, spin-polarised) to 35 s (480 k-points) on 4 vCPUs (AMD EPYC), summing to 2.1 min.", "Our DFT code, r²SCAN relaxation (9 atoms, 224 k-points, 5 steps): 16 s on 16 vCPUs (AMD EPYC).", "Our DFT code, r²SCAN single point with band energies (9 atoms, 240 k-points, bands at 198 k-points): 15 s on 16 vCPUs (AMD EPYC).", "Our DFT code, r²SCAN single point with density of states (9 atoms, 128 k-points, 1,024-point k-mesh for the density of states): 16 s on 16 vCPUs (AMD EPYC).", "Our DFT code, r²SCAN+SOC single point with density of states (9 atoms, 128 k-points, 1,024-point k-mesh for the density of states): 44 s on 16 vCPUs (AMD EPYC).", "Together these used 34 vCPU-minutes."]}}